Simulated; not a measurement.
{"formula": "MgHgZn2S4", "space_group": "I-42m", "property": "point defect", "of": {"defect": "F on S's site"}, "method": {"name": "HSE06 supercell at one k-point, with the atoms held where r²SCAN left them after a search in PBEsol, and corrected for its size", "program": "VASP 6.6.1, with our DFT code for the band gap and the permittivities, and pydefect 0.10.1 for the correction"}, "notes": ["VASP then ran HSE06 on four of the defect's structures and on the perfect cell, with the atoms held. Those are the states that were stable in r²SCAN or might become so, and the hybrid hasn't tested any other charge. The valence-band top is the perfect cell's highest level, moved by r²SCAN's step from its k-point to the true top, and the gap of 2.7 eV is HSE06's by our DFT code. These values leave out spin–orbit coupling, which hardly changes the ground state's gap.", "Only the nearest neighbours are listed, so longer bonds may be left out.", "The remaining notes are on the crystal's structure and ground state.", "The gap in r²SCAN is typically 20 to 30% too narrow, by our tests."], "caution": "Some of these results are doubtful; see the notes after them.", "values": {"host_band_gap_eV": 2.68, "stable_charges": null, "transition_levels": [{"charges": "+1/-1", "above_valence_band_eV": null, "below_conduction_band_eV": null}]}, "structure": {"cell": {"a": 5.544, "c": 11.337}, "sites": [["Mg", "2a", 0, 0, 0], ["Hg", "2b", 0, 0, 0.5], ["Zn", "4d", 0, 0.5, 0.25], ["S", "8i", 0.2406, 0.2406, 0.1358]], "relaxed_in": "r²SCAN", "starting_structure": "a calculated one from the Alexandria database"}, "ground_state": {"method": "r²SCAN", "program": "our DFT code", "energy_above_hull_meV_per_atom": 31, "magnetic_order": "none"}, "notes_on_the_results": {"notes": ["Charges from +1 to −1 were calculated, in a supercell of 48 atoms whose images lie 10.4 Å apart. There, at one mean-value k-point, away from Γ, VASP relaxed 13 defect structures with PBEsol, and then, with r²SCAN, the best at each charge that the defect held. A relaxation stops, often at its first step in the second functional, once it is predicted to gain under 4 meV more in the first or 8 meV in the second, and that gain is counted. One that runs out of steps may have up to 50 meV left. The size correction (after Kumagai and Oba) uses a static permittivity of 9.9.", "As the Fermi level rises through the gap, the defect's charge seems to go from +1 to −1. (+1/−1) isn't settled: at a charge of 0, the study in r²SCAN, with self-interaction taken out, traps its electron, and the hybrid binds it less than that study does, and by under 0.6 eV if at all, on a structure from that study. Whatever that state's energy, the charges +1 and −1 cross 2.09 eV above the valence-band top and 0.59 eV below the conduction-band bottom, so the donor level is at least that deep. The charge of −1 may not be stable at all, since the state at a charge of 0 may lie lower.", "Counting from the valence-band top, the study from r²SCAN's energies, in the same gap, has (+1/−1) at 1.91 eV.", "At a charge of +1, it has 1 Mg at 1.90 Å and 1 Zn at 2.06 Å, where S had 2 Zn at 2.35 Å, 1 Mg at 2.44 Å and 1 Hg at 2.55 Å (of which 1 Hg is now 3.24 Å away and 1 Zn is now 3.63 Å away), and lies 0.7 Å off the site. At a charge of −1, it has 1 Mg at 1.88 Å and 1 Zn at 1.99 Å, where S had 2 Zn at 2.35 Å, 1 Mg at 2.44 Å and 1 Hg at 2.55 Å (of which 1 Hg is now 2.79 Å away and 1 Zn is now 3.64 Å away), and lies 1.4 Å off the site, and one Hg atom has moved 1.3 Å towards the defect's site.", "These further numbers aren't settled. A state at a charge of 0 isn't counted, since a carrier is bound less than in r²SCAN with its self-interaction taken out. If it is counted, then by HSE06's own states, at +1, 0 and −1, the metastable (+1/0) lies 0.16 eV below the conduction-band bottom.", "HSE06 often makes so wide a gap too narrow, by a few tenths of an eV or, in the widest, by over 2 eV, so levels may lie further from one edge or both than is given, and one just inside the true gap may be missed."], "on_the_method": {"known_error": "Twenty donors' levels were 0.13 eV from measured ones on average, but the eight deeper than 0.1 eV were 0.3 off and the worst 1.2."}}, "run_times": {"this_property": ["Our DFT code, r²SCAN single point (8 atoms, 75 k-points): 6 s on 4 vCPUs (AMD EPYC).", "Our DFT code, HSE06 single point (8 atoms, 75 k-points): 24 s on 16 vCPUs (AMD EPYC).", "Our DFT code, r²SCAN single point with band energies (8 atoms, 147 k-points, bands at 4 k-points): 8 s on 4 vCPUs (AMD EPYC).", "Our DFT code, r²SCAN DFPT Γ-point phonons, permittivity and Born charges with their ground state (8 atoms, 5×5×5 k-mesh, further k-points of its own for the field's response): 35 s on 16 vCPUs (AMD EPYC).", "pydefect, finite-size charge corrections, 17 runs: 2 to 3 s each on 4 vCPUs, summing to 43 s.", "Its runs, timed or not, include those on the perfect crystal, and the semilocal search for the defect's structures."]}}